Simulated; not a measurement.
{"material": "AlN with B on 8.33% of the cation sites and Lu on 8.33% of the cation sites, stress-free", "series": ["AlN with 4 B on cation sites and 4 X on cation sites, in a cell of 48 formula units, stress-free: the element X changes", "AlN with n B on cation sites and n Lu on cation sites, in a cell of 48 formula units, stress-free: the number n changes", "AlN with 4 X on cation sites and 4 Lu on cation sites, in a cell of 48 formula units, stress-free: the element X changes"], "method": "Plane-wave PAW DFT in our DFT code, with static nuclei, in a neutral periodic cell of 48 formula units, Al40B4Lu4N48. Structures were searched with the learned potential PET-MAD, which also proposed the steps, and relaxed on r²SCAN+rVV10's forces at the k-point (¼, ¼, ¼). Values in r²SCAN, PBEsol and LDA are each relaxed again in that functional, on its own lattice, and HSE06's are single points on the r²SCAN+rVV10 structures. Energies, gaps and charges are taken on four k-points that include Γ, after a search for lower electronic states, which also tries spin in the main method, and in the others if the gap is narrow. A gap is between the last filled and the first empty level there, a defect's included. The smooth cutoff is centred at 570 eV, or 510 eV in HSE06. The cell's size and c/a are free, and it keeps its hexagonal shape. The cations are in one fixed quasi-random arrangement. Coordinations are Hoppe's effective ones, with their weighted bond lengths. The dopants' and vacancies' sites aren't searched again in the reversed state, so it can differ in energy. Uniform reversal is a climbing elastic band on which the columns of atoms along c are held in step. The atoms are otherwise free. A barrier is its top over the starting state. That top wasn't tested for a second unstable direction, so a lower way may lie beside it. The polarisation is half the charge that a reversal moves along c, by Berry phases. Those phases, and the images' and the reversed state's energies, are at (¼, ¼, ¼). The steepest slope is the field along c at which the band's own path would run downhill throughout. Nothing is relaxed in a field, so it only estimates the intrinsic coercive field. Real films switch by nuclei and moving walls, at lower fields. The free path holds no atoms, and its barrier depends on the cell's size. It was searched with PET-MAD, on which its way between the saddles rests. The other methods have only the saddle that is highest in the main one.", "known_errors": ["The checks against measurements give mean differences, for r²SCAN+rVV10 unless another method is named. Our marks were set beforehand. A value's is in brackets, and changes between compositions or stresses have to be within 50% of their size, with 80% going the right way.", "The polarisation, against the remanent one of AlScN, AlBN, AlYN, AlGdN, GaScN and ZnMgO films: 7% off on 15 values (mark 10%); the changes are 37% off; 6 of 6 go the right way. This met our marks.", "The steepest slope of a uniform reversal's energy against its polarisation, in stress-free cells, against alloy films' coercive fields: 4.0 times as large on 9 values (mark 50%). This missed our marks. In clamped AlScN it's 6 times. Films switch by nuclei and moving walls.", "That slope's relative changes, against those of coercive fields: the changes are 39% off; 12 of 14 go the right way. This met our marks.", "Barriers have no measured values. Other dopants weren't checked, nor the effects of vacancies.", "VASP's r²SCAN+rVV10 differs by 1% on 6 barriers (of 228 meV per formula unit on average).", "In undoped crystals, on 24 barriers (of 409 meV per formula unit on average), the differences from the RPA are 3% for r²SCAN+rVV10, 4% for r²SCAN, 8% for PBEsol, 4% for LDA and 2% for HSE06.", "The free path is searched twice, the second time harder, and the lower sound one is kept. ", "Our DFT code warns that the Berry phases' mesh is coarse, but 2×2×4 k-points changed 7 polarisations by 0.2% at most.", "Another quasi-random arrangement of the dopants changed 12 uniform barriers by 4% on average, and 19 meV per formula unit at most."], "starting_state": {"r²SCAN+rVV10": {"a_A": 3.12, "c_A": 4.946, "c_over_a": 1.585, "mean_u": 0.3829, "least_and_most_buckling_of_a_column_A": [0.41, 0.8], "volume_per_cation_site_A3": 20.85, "by_element": {"Al": {"coordination": 4.0, "bond_A": 1.894, "bader_charge_e": 2.5}, "B": {"coordination": 3.6, "bond_A": 1.627, "bader_charge_e": 2.19}, "Lu": {"coordination": 4.0, "bond_A": 2.119, "bader_charge_e": 1.91}, "N": {"coordination": 3.6, "bond_A": 1.853, "bader_charge_e": -2.42}}}, "gap_eV": {"r²SCAN+rVV10": 4.14, "HSE06": 4.9}}, "uniform_reversal": {"by the layered hexagonal structure": {"motion": "Each buckled layer flattens, and buckles the other way.", "barrier_meV_per_formula_unit": {"r²SCAN+rVV10": 261.9, "r²SCAN": 269.0, "PBEsol": 230.4, "LDA": 231.1, "HSE06": 263.2}, "polarisation_uC_per_cm2": {"r²SCAN+rVV10": 132.5, "r²SCAN": 132.3, "PBEsol": 131.5, "LDA": 133.6}, "steepest_slope_as_a_field_there_and_back_MV_per_cm": {"r²SCAN+rVV10": [29.4, 31.7], "r²SCAN": [29.8, 32.2], "PBEsol": [26.4, 28.5], "LDA": [26.9, 29.0]}, "reversed_state's_energy_meV_per_formula_unit": {"r²SCAN+rVV10": -10.8, "r²SCAN": -11.2, "PBEsol": -9.9, "LDA": -10.2}, "r²SCAN+rVV10": {"anions'_mean_travel_against_the_cations_A": 1.162, "effective_charge_of_an_anion_over_that_travel_e": -2.97, "images": {"charge_switched_uC_per_cm2": [0.0, -1.3, 6.1, 20.5, 44.1, 81.0, 129.2, 170.3, 204.8, 229.4, 246.2, 257.4, 265.1], "energy_meV_per_formula_unit": [0.0, 6.2, 16.2, 68.5, 150.4, 228.8, 262.0, 241.6, 187.8, 116.7, 51.0, 6.2, -10.8], "largest_force_left_eV_per_A": 0.04}}, "top": {"r²SCAN+rVV10": {"a_A": 3.284, "c_A": 4.29, "c_over_a": 1.306, "mean_u": 0.4975, "least_and_most_buckling_of_a_column_A": [-0.03, 0.04], "volume_per_cation_site_A3": 20.03, "by_element": {"Al": {"coordination": 4.3, "bond_A": 1.936, "bader_charge_e": 2.52}, "B": {"coordination": 2.7, "bond_A": 1.543, "bader_charge_e": 2.2}, "Lu": {"coordination": 4.6, "bond_A": 2.141, "bader_charge_e": 1.92}, "N": {"coordination": 3.6, "bond_A": 1.864, "bader_charge_e": -2.44}}}, "gap_eV": {"r²SCAN+rVV10": 3.09, "HSE06": 3.85}}}}, "lowest_free_path_found": {"search": "PET-MAD relaxed 10 paths, towards 1 reversed state. The one that was kept, by its r²SCAN+rVV10 top, began as the route by the layered hexagonal structure, taken by single columns. It has 23 high summits in PET-MAD, of which r²SCAN+rVV10 refined 1.", "barrier_meV_per_formula_unit": {"r²SCAN+rVV10": 78.8, "r²SCAN": 74.2, "PBEsol": 77.7, "LDA": 81.6, "HSE06": 73.2}, "r²SCAN+rVV10": {"barrier_eV_per_cell": 3.78, "barrier_over_the_lowest_uniform_one": 0.3, "columns_at_the_top": {"under a fifth of the way": 8, "on their way": 1, "over four fifths of the way": 15}}, "top": {"r²SCAN+rVV10": {"a_A": 3.13, "c_A": 5.031, "c_over_a": 1.607, "mean_u": 0.5309, "least_and_most_buckling_of_a_column_A": [-0.74, 0.87], "volume_per_cation_site_A3": 21.35, "by_element": {"Al": {"coordination": 3.9, "bond_A": 1.887, "bader_charge_e": 2.5}, "B": {"coordination": 3.7, "bond_A": 1.624, "bader_charge_e": 2.2}, "Lu": {"coordination": 4.2, "bond_A": 2.139, "bader_charge_e": 1.93}, "N": {"coordination": 3.5, "bond_A": 1.847, "bader_charge_e": -2.42}}}, "gap_eV": {"r²SCAN+rVV10": 3.71, "HSE06": 4.51}}}, "changes": {"from": "AlN, stress-free", "the barrier to uniform reversal by the layered hexagonal structure, in meV per formula unit": {"r²SCAN+rVV10": 35.7, "r²SCAN": 34.2, "PBEsol": 35.9, "LDA": 37.0, "HSE06": 39.6, "methods_agree_on_the_sign": "yes"}, "the barrier on the lowest free path found, in meV per formula unit": {"r²SCAN+rVV10": -16.2, "r²SCAN": -17.2, "PBEsol": -14.8, "LDA": -14.4, "HSE06": -18.8, "methods_agree_on_the_sign": "yes"}, "the polarisation that reverses by the layered hexagonal structure, in μC/cm²": {"r²SCAN+rVV10": -2.5, "r²SCAN": -2.4, "PBEsol": -2.3, "LDA": -2.4, "methods_agree_on_the_sign": "yes"}}, "r²SCAN+rVV10_structure_at_the_top_by_the_layered_hexagonal_structure": {"cell_A": [[9.852, 0.0, 0.0], [0.0, 11.376, 0.0], [0.0, 0.0, 8.58]], "fractional_positions": {"Al": "0.9889 0.0000 0.9696; 0.1632 0.2489 0.9693; 0.9987 0.1623 0.2204; 0.1700 0.4121 0.2201; 0.0056 0.0012 0.4728; 0.1644 0.2396 0.4749; 0.9982 0.1627 0.7226; 0.1711 0.4052 0.7276; 0.0056 0.5057 0.9576; 0.1662 0.7560 0.9658; 0.0039 0.6768 0.2221; 0.1677 0.9282 0.2084; 0.0059 0.5030 0.4875; 0.1688 0.7689 0.4743; 0.0043 0.6708 0.7211; 0.1724 0.9307 0.7324; 0.3365 0.0093 0.9695; 0.5055 0.2400 0.9772; 0.3298 0.1649 0.2131; 0.5023 0.3995 0.2182; 0.5012 0.2368 0.4649; 0.3357 0.1719 0.7310; 0.3439 0.4878 0.9583; 0.4971 0.7615 0.9661; 0.4960 0.9344 0.2168; 0.4869 0.7709 0.4730; 0.4963 0.9320 0.7237; 0.8297 0.2387 0.9642; 0.6680 0.1544 0.2273; 0.6615 0.0014 0.4708; 0.8324 0.2474 0.4790; 0.6654 0.1621 0.7142; 0.8296 0.4130 0.7246; 0.6597 0.4941 0.9635; 0.8269 0.7569 0.9557; 0.8328 0.9204 0.2310; 0.6609 0.4901 0.4804; 0.8343 0.7514 0.4862; 0.6480 0.6620 0.7204; 0.8266 0.9201 0.7111", "B": "0.3300 0.0060 0.4736; 0.4987 0.3967 0.7315; 0.3301 0.7215 0.7118; 0.6677 0.9984 0.9693", "Lu": "0.3244 0.6624 0.2172; 0.3445 0.4960 0.4918; 0.8436 0.4153 0.2200; 0.6635 0.6725 0.2232", "N": "0.9986 0.0004 0.2190; 0.1623 0.2464 0.2229; 0.9957 0.1642 0.4732; 0.1562 0.4042 0.4792; 0.9972 0.9965 0.7207; 0.1640 0.2411 0.7191; 0.9995 0.1643 0.9671; 0.1645 0.4142 0.9633; 0.0255 0.5173 0.2196; 0.1526 0.7695 0.2224; 0.0051 0.6743 0.4850; 0.1901 0.9398 0.4731; 0.0047 0.5023 0.7220; 0.1869 0.7618 0.7163; 0.0001 0.6750 0.9551; 0.1598 0.9207 0.9652; 0.3305 0.0050 0.1901; 0.5021 0.2309 0.2181; 0.3322 0.1435 0.4720; 0.5159 0.3946 0.4495; 0.3356 0.0091 0.7489; 0.5060 0.2595 0.7233; 0.3319 0.1763 0.9691; 0.5093 0.4022 0.9900; 0.3371 0.4770 0.2131; 0.4901 0.7761 0.2158; 0.3298 0.6852 0.4845; 0.4659 0.9385 0.4723; 0.3611 0.4536 0.7383; 0.4732 0.7633 0.7213; 0.3317 0.6666 0.9506; 0.5299 0.9327 0.9658; 0.6666 0.9943 0.2475; 0.8306 0.2311 0.2144; 0.6698 0.1665 0.4738; 0.8364 0.4181 0.4866; 0.6630 0.9978 0.6903; 0.8312 0.2452 0.7258; 0.6669 0.1362 0.9651; 0.8343 0.4162 0.9550; 0.6559 0.4927 0.2209; 0.8479 0.7599 0.2153; 0.6552 0.6713 0.4900; 0.8401 0.9150 0.4734; 0.6383 0.4823 0.7205; 0.8274 0.7509 0.7230; 0.6580 0.6664 0.9517; 0.8061 0.9304 0.9664"}}, "run_times": ["one route's r²SCAN+rVV10 relaxations and elastic bands in our DFT code, with starts and steps from PET-MAD (96 atoms): 763 s on 8 vCPUs (AMD EPYC).", "a search for paths with PET-MAD, and its r²SCAN+rVV10 saddles in our DFT code, 2 runs (96 atoms): 1,879 to 3,869 s each on 16 vCPUs (AMD EPYC).", "r²SCAN+rVV10 single points in our DFT code, with a search for lower electronic states and Bader charges (96 atoms): 344 s on 8 vCPUs (AMD EPYC).", "the phases, bands and saddle relaxed again in r²SCAN, in our DFT code, with steps from PET-MAD (96 atoms): 410 s on 8 vCPUs (AMD EPYC).", "r²SCAN single points in our DFT code, with a search for lower electronic states (96 atoms): 417 s on 8 vCPUs (Intel Xeon).", "the phases, bands and saddle relaxed again in PBEsol, in our DFT code, with steps from PET-MAD (96 atoms): 329 s on 8 vCPUs (AMD EPYC).", "PBEsol single points in our DFT code, with a search for lower electronic states (96 atoms): 78 s on 8 vCPUs (Intel Xeon).", "the phases, bands and saddle relaxed again in LDA, in our DFT code, with steps from PET-MAD (96 atoms): 331 s on 8 vCPUs (AMD EPYC).", "LDA single points in our DFT code, with a search for lower electronic states (96 atoms): 209 s on 8 vCPUs (Intel Xeon).", "HSE06 single points in our DFT code, with a search for lower electronic states (96 atoms): 35 s on one H100.", "r²SCAN+rVV10 single points in our DFT code, with a search for lower electronic states and Berry phases (96 atoms): 214 s on 8 vCPUs (Intel Xeon).", "r²SCAN single points in our DFT code, with a search for lower electronic states and Berry phases (96 atoms): 238 s on 8 vCPUs (Intel Xeon).", "PBEsol single points in our DFT code, with a search for lower electronic states and Berry phases (96 atoms): 130 s on 8 vCPUs (Intel Xeon).", "LDA single points in our DFT code, with a search for lower electronic states and Berry phases (96 atoms): 91 s on 8 vCPUs (Intel Xeon)."]}